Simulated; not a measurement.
{"formula": "K3Li2CuF8", "space_group": "P-3m1", "property": "band gap", "method": {"name": "HSE06, without phonons or spin–orbit coupling", "program": "dft", "known_error": "In our tests on 44 magnetic insulators of 3d metals, HSE06 missed the measured gap, mostly an edge of absorption, by 0.7 eV on average, and was usually too wide."}, "notes": ["Whether the gap is direct is judged in the zone of the magnetic cell, which is twice as large as the crystal's primitive cell and folds its bands.", "The remaining notes are on the crystal's structure and ground state.", "r²SCAN can choose the wrong magnetic order, or give one to a crystal that really has none."], "structure": {"cell": {"a": 5.556, "c": 7.335}, "sites": [["K", "1a", 0, 0, 0], ["K", "2d", "1/3", "2/3", 0.3373], ["Li", "2d", "1/3", "2/3", 0.7745], ["Cu", "1b", 0, 0, 0.5], ["F", "2d", "1/3", "2/3", 0.007], ["F", "6i", 0.1592, 0.8408, 0.6512]], "relaxed_in": "r²SCAN", "starting_structure": "a calculated one from the Alexandria database"}, "values": {"band_gap_eV": 2.18, "gap_type": "indirect, but nearly direct", "least_direct_gap_eV": 2.19}, "ground_state": {"method": "r²SCAN", "program": "dft", "energy_above_hull_meV_per_atom": 74, "band_gap_eV": 0.69, "magnetic_order": "antiferromagnetic"}, "run_times": {"this_property": ["HSE06 single point with band energies (28 atoms, 30 k-points, bands at 9 k-points, spin-polarised): 2.3 min on 16 vCPUs (Intel Xeon)."]}}